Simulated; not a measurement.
{"formula": "ScFe2RuC", "space_group": "P4/mmm", "property": "altermagnetism and spin splitting", "method": {"name": "r²SCAN", "program": "dft", "known_error": "Its classing of a given order agreed with a second analysis for all 137 antiferromagnets in our tests, so it is as sure as the calculated order and structure."}, "notes": ["In the calculated order, spins are opposed in all of the Fe–Fe pairs at 2.77 Å and in none at 3.91 Å. The real crystal's pattern can be another.", "The remaining notes are on the crystal's structure and ground state.", "r²SCAN puts the magnetic metals Cr, Fe and Co too low in energy beside many of their compounds, so one that has been made can seem unstable, most of all where that element is among its competing phases.", "r²SCAN can give a metal moments that are too large, or that the real one lacks, and can choose the wrong order."], "values": {"is_altermagnet": false, "largest_spin_moment_within_a_sphere_μB": 2.0, "best_other_order_less_best_altermagnet_meV_per_magnetic_atom": -163}, "structure": {"cell": {"a": 3.914, "c": 4.056}, "sites": [["Sc", "1a", 0, 0, 0], ["Fe", "2e", 0, 0.5, 0.5], ["Ru", "1c", 0.5, 0.5, 0], ["C", "1d", 0.5, 0.5, 0.5]], "relaxed_in": "r²SCAN", "starting_structure": "a calculated one from the Alexandria database"}, "ground_state": {"method": "r²SCAN", "program": "dft", "energy_above_hull_meV_per_atom": 145, "magnetic_order": "antiferromagnetic"}, "notes_on_the_results": {"notes": ["It isn't an altermagnet, since a translation takes one spin's atoms to the other's, which makes the two spins' bands the same at every k-point. Of the orders that were searched, the best altermagnet lies 163 meV per Fe higher. That compares the best order of each sort on the structure and k-points of the search's rougher runs, and so leaves out what each gains by relaxing."]}}